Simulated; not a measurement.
{"formula": "Ta3SBr7", "space_group": "Cm", "property": "dielectric response", "method": {"name": "r²SCAN perturbation theory for the field, and r²SCAN+rVV10 finite displacements for the vibrations, at 0 K", "program": "dft", "known_error": "In our tests against measurements, in r²SCAN, electronic permittivities over 5, in transition metals' compounds, were typically 16% too high (12 crystals), and static ones under 20 in those compounds were 13% off (10, mostly measured at room temperature)."}, "notes": ["In our tests on crystals that have gaps under 1.5 eV and no Pb or Bi, the electronic permittivity was up to 40% off.", "The indices and the reflectance, at normal incidence, hold well below the gap and above the vibrations, and the polarisability is by Clausius and Mossotti's relation. A single permittivity is a mean over directions, and the single index and the reflectance follow from the mean electronic permittivity. The principal indices are listed lowest first, and the birefringence is their spread.", "Tensors have x along a and y in the plane of a and b, and a Born tensor is that of the atom at its site's listed position, with a row for each direction of the field. An element's sites are numbered in the structure's order.", "The listed frequencies are harmonic, at Γ and transverse, with each degenerate set given once. Stability away from Γ wasn't calculated.", "The static permittivity is for a cell that keeps its shape, so it leaves out any part from a piezoelectric strain.", "The values leave out spin–orbit coupling."], "caution": "Some of these results are doubtful; see the notes after them.", "structure": {"cell": {"a": 12.271, "b": 7.081, "c": 8.775, "beta": 133.88}, "sites": [["Ta", "2a", 0, 0, 0], ["Ta", "4b", 0.2015, 0.2007, 0.0014], ["S", "2a", -0.0016, 0, 0.7253], ["Br", "2a", 0.4367, 0, 0.2709], ["Br", "2a", 0.5209, 0, 0.7766], ["Br", "2a", 0.91, 0, 0.2203], ["Br", "4b", 0.1819, 0.2534, 0.2686], ["Br", "4b", 0.2736, 0.2463, 0.7758]], "relaxed_in": "r²SCAN+rVV10", "starting_structure": "a calculated one from the Materials Project"}, "values": {"static_permittivity": 7.38, "electronic_permittivity": 5.96, "ionic_permittivity": 1.41, "refractive_index": 2.44, "principal_refractive_indices": [2.112, 2.586, 2.596], "birefringence": 0.484, "reflectance_below_the_gap": 0.176, "electronic_polarisability_Å3_per_formula_unit": 40.9, "static_permittivity_tensor": [[8.69, 0, -0.03], [0, 8.73, 0], [-0.03, 0, 4.72]], "electronic_permittivity_tensor": [[6.69, 0, -0.02], [0, 6.74, 0], [-0.02, 0, 4.46]], "born_charges_e": [{"site": "Ta1", "mean": 2.09, "tensor": [[3.33, 0, 1.25], [0, 1.46, 0], [0.44, 0, 1.47]]}, {"site": "Ta2", "mean": 2.04, "tensor": [[1.92, 0.79, -0.61], [0.8, 2.85, -1.09], [-0.26, -0.46, 1.35]]}, {"site": "S", "mean": -0.41, "tensor": [[-0.25, 0, 0.02], [0, -0.33, 0], [0.04, 0, -0.66]]}, {"site": "Br1", "mean": -0.46, "tensor": [[-0.47, 0, -0.45], [0, -0.46, 0], [-0.44, 0, -0.45]]}, {"site": "Br2", "mean": -1.13, "tensor": [[-0.5, 0, 0.05], [0, -2.32, 0], [-0.07, 0, -0.57]]}, {"site": "Br3", "mean": -0.95, "tensor": [[-1.24, 0, -0.01], [0, -1.26, 0], [0, 0, -0.35]]}, {"site": "Br4", "mean": -0.48, "tensor": [[-0.47, 0.02, 0.22], [0.01, -0.44, -0.36], [0.23, -0.36, -0.53]]}, {"site": "Br5", "mean": -1.13, "tensor": [[-1.89, -0.81, -0.04], [-0.79, -0.96, 0.05], [0.04, -0.06, -0.55]]}], "infrared_active_frequencies_cm-1": [73, 76, 80, 85, 88, 111, 111, 119, 136, 138, 139, 140, 141, 146, 146, 156, 156, 175, 176, 181, 188, 194, 195, 204, 240, 241, 249, 329, 331, 423], "permittivity_that_each_adds": [0.08, 0.08, 0.0, 0.05, 0.05, 0.05, 0.06, 0.0, 0.02, 0.01, 0.04, 0.05, 0.01, 0.02, 0.01, 0.08, 0.08, 0.3, 0.28, 0.01, 0.0, 0.04, 0.03, 0.0, 0.01, 0.01, 0.04, 0.0, 0.0, 0.01], "other_optical_frequencies_cm-1": [], "highest_polar_longitudinal_frequency_cm-1": 424}, "ground_state": {"method": "r²SCAN+rVV10", "program": "dft", "energy_above_hull_meV_per_atom": 0, "magnetic_order": "none"}, "notes_on_the_results": {"notes": ["Light that passes straight through the layers has indices of 2.586 and 2.596, which differ by 0.010. The least direct gap is only 1.01 eV in r²SCAN+rVV10, whose gaps are usually too narrow, so the electronic permittivity and the figures that grow with it may be too large. In our tests r²SCAN's ε∞ was 7% above measurement in GaAs, but 29% in Cu₂O, whose band edge has d states.", "For a field straight across the layers the static permittivity is 4.72. Of the 1.41 that the ions add to the mean permittivity, 0.30 comes from the vibration at 175 cm⁻¹ (kinetic energy 77% Br and 22% Ta) and 0.28 from that at 176 cm⁻¹ (76% Br and 23% Ta). The polar vibrations' mean frequency, weighted by what each adds and taken over inverse squares, is 127 cm⁻¹.", "The lowest optical vibration's kinetic energy is 97% Br, and the highest one's 89% S and 10% Ta.", "The remaining notes are on the crystal's structure and ground state.", "At its size, the gap in r²SCAN+rVV10 is typically 20 to 40% too narrow, by our tests, and can be under half the real one."]}, "run_times": {"this_property": ["r²SCAN+rVV10 finite-difference Γ-point phonons with their ground state (11 atoms, 100 k-points): 2.9 min on 16 vCPUs (AMD EPYC).", "r²SCAN DFPT permittivity and Born charges with their ground state (11 atoms, 100 k-points, further k-points of its own for the field's response): 23 s on 16 vCPUs (AMD EPYC).", "Together these used 53 vCPU-minutes."]}}